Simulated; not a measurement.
{"formula": "Cu6AuAl", "space_group": "P-6m2", "property": "electric field gradients and quadrupole couplings", "method": {"name": "r²SCAN", "program": "dft", "known_error": "In our tests on 74 crystals, 83 quadrupole couplings of various elements lay typically 10% from the measured ones, and within 25% four times in five, though small ones can be far off."}, "notes": ["The gradients are for atoms at rest. Vzz is the tensor's principal value of largest size. A coupling is the size of eQVzz/h, for the isotope's tabulated quadrupole moment Q (Stone, IAEA, INDC(NDS)-0833, 2021). A site's number counts its element's sites in the structure's order. The gradients are calculated with harder PAW data than usual, which can change the gradients at elements other than Au by about a tenth.", "Spin–orbit coupling is left out, which can move the gradients at and beside Au. In our tests it moved some heavy elements' by next to nothing, and Bi's in Bi₂Se₃ by over half."], "caution": "Some of these results are doubtful; see the notes after them.", "structure": {"cell": {"a": 5.24, "c": 4.244}, "sites": [["Cu", "3j", 0.5005, 0.4995, 0], ["Cu", "3k", 0.8265, 0.1735, 0.5], ["Au", "1a", 0, 0, 0], ["Al", "1d", "1/3", "2/3", 0.5]], "relaxed_in": "r²SCAN", "starting_structure": "a calculated one from the Alexandria database"}, "values": {"sites": {"Cu1": {"Vzz_1e21_V_per_m2": -1.69, "asymmetry": 0.46, "isotope": "63Cu", "quadrupole_coupling_size_MHz": 9.01, "highest_NQR_line_MHz": 4.66}, "Cu2": {"Vzz_1e21_V_per_m2": 2.37, "asymmetry": 0.04, "isotope": "63Cu", "quadrupole_coupling_size_MHz": 12.6, "highest_NQR_line_MHz": 6.32}, "Al": {"Vzz_1e21_V_per_m2": null}}}, "ground_state": {"method": "r²SCAN", "program": "dft", "energy_above_hull_meV_per_atom": 25, "magnetic_order": "none"}, "notes_on_the_results": {"notes": ["In 10²¹ V/m², Vzz comes out as −0.06 (asymmetry 0.00) at Al. That isn't given as a value, since it changes much with the k-points.", "At Au, a coarser mesh of k-points changes the gradient by 23%.", "By Löwdin's projections, Au's d orbitals hold 9.73 electrons, and dxy + dx²−y² − (dxz + dyz)/2 − dz² is 0.00, with z along the axis of Vzz. These counts move charge from anions to cations, so they compare only between sites with like neighbours, and to about 0.03 electron. A positive imbalance makes Vzz more positive, but uneven p orbitals, which aren't counted, often outweigh it.", "At Cu1 and Cu2, a coarser mesh of k-points may change the gradient by up to a quarter, or by 0.04 × 10²¹ V/m² where it is small."]}, "run_times": {"this_property": ["r²SCAN single point with electric field gradients (8 atoms, 4,864 k-points, 800 eV cutoff): 39 s on 16 vCPUs (AMD EPYC).", "r²SCAN single point with electric field gradients (8 atoms, 2,160 k-points, 800 eV cutoff): 50 s on 4 vCPUs (AMD EPYC).", "r²SCAN single point (8 atoms, 1,200 k-points): 22 s on 4 vCPUs (AMD EPYC).", "Together these used 15 vCPU-minutes."]}}